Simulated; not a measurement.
{"formula": "C6H8BKN4", "space_group": "Cmc2_1", "property": "Seebeck coefficient against doping and temperature", "of": {"carriers": "holes"}, "method": {"name": "Boltzmann equation at a constant relaxation time, on HSE06's bands with spin–orbit coupling, as our own script fitted them to its levels and r²SCAN's", "program": "The DFT code and BoltzTraP2 26.3.1", "known_error": "In our only tests with gaps over 1 eV in r²SCAN, on three oxides and TiCoSb, whose gaps reach 2.2 eV, it fell short of all 14 measured coefficients, typically by a third. Our checks add no k-points between the lines that a note describes, so a value can occasionally be off by several times what they show, above all where many bands cross near an edge, as in a supercell."}, "notes": ["Each mass is that of one parabolic band with as many holes and the same conductivity or Seebeck coefficient.", "The values without an axis are for grains of all orientations side by side.", "While one sign of carrier conducts, the coefficient depends on how the relaxation time changes with energy, and not on its length. The second set of values has scattering in proportion to the density of states, which in doped crystals missed measurements by more, nearly always falling short, and sometimes had the wrong sign.", "Doping only moves the Fermi level in the static crystal's bands, which is crude at 10²¹ per cm³. Phonon drag and polarons are left out, and whether the crystal can be so doped or so heated isn't calculated.", "The remaining notes are on the crystal's structure and ground state.", "The gap in r²SCAN+rVV10 is typically 20 to 30% too narrow, by our tests."], "caution": "Some of these results are doubtful; see the notes after them.", "values": {"net_doping_per_cm3": [1e+18, 1e+19, 1e+20, 1e+21], "seebeck_coefficient_microvolt_per_K": {"300 K": [780, 582, 384, 192], "600 K": [842, 644, 446, 248], "900 K": [873, 675, 476, 278]}, "seebeck_coefficient_with_scattering_by_density_of_states_microvolt_per_K": {"300 K": [727, 528, 332, 150], "600 K": [821, 623, 425, 232], "900 K": [869, 671, 472, 276]}, "seebeck_coefficient_by_axis_microvolt_per_K": {"a": {"300 K": [752, 554, 356, 162], "600 K": [815, 616, 418, 220], "900 K": [844, 646, 448, 249]}, "b": {"300 K": [766, 568, 371, 186], "600 K": [850, 651, 453, 258], "900 K": [889, 691, 492, 295]}, "c": {"300 K": [null, null, null, null], "600 K": [null, null, null, null], "900 K": [null, null, null, null]}}, "conductivity_over_relaxation_time_1e18_per_ohm_m_s": {"300 K": [0.0021, 0.021, 0.2, 1.8], "600 K": [0.0014, 0.014, 0.14, null], "900 K": [null, null, null, null]}, "conductivity_over_relaxation_time_by_axis_1e18_per_ohm_m_s": {"a": {"300 K": [0.0022, 0.022, 0.21, 1.8], "600 K": [0.0011, 0.011, 0.11, 1.0], "900 K": [0.0008, 0.008, 0.079, 0.74]}, "b": {"300 K": [0.0012, 0.012, 0.11, 0.96], "600 K": [0.00075, 0.0075, 0.074, 0.71], "900 K": [0.00062, 0.0062, 0.062, 0.61]}, "c": {"300 K": [null, null, null, null], "600 K": [null, null, null, null], "900 K": [null, null, null, null]}}, "fermi_level_below_the_valence_band_top_eV": {"300 K": [-0.18, -0.12, -0.06, 0.01], "600 K": [-0.41, -0.29, -0.17, -0.05], "900 K": [-0.66, -0.48, -0.3, -0.12]}, "conductivity_mass_in_electron_masses": {"300 K": [14, 14, 14, 15], "600 K": [21, 21, 21, null], "900 K": [null, null, null, null]}, "seebeck_mass_in_electron_masses": {"300 K": [9.2, 9.2, 9.2, 8.9], "600 K": [7.5, 7.5, 7.4, 7.2], "900 K": [6.3, 6.3, 6.3, 6.1]}, "highest_power_factor_over_relaxation_time_1e10_W_per_m_K2_s": {"300 K": 6.7, "600 K": null, "900 K": null}, "doping_at_that_power_factor_per_cm3": {"300 K": 1e+21, "600 K": null, "900 K": null}, "seebeck_coefficient_at_that_power_factor_microvolt_per_K": {"300 K": 192, "600 K": null, "900 K": null}, "gap_of_these_bands_eV": 5.77}, "structure": {"cell": {"a": 16.844, "b": 5.745, "c": 8.62}, "sites": [["K", "4a", 0, 0.0418, -0.0046], ["B", "4a", 0, 0.4872, 0.2285], ["C", "8b", 0.1271, 0.434, 0.8969], ["C", "8b", 0.161, 0.1023, 0.7881], ["C", "8b", 0.1828, 0.2571, 0.9065], ["N", "8b", 0.0759, 0.3821, 0.7812], ["N", "8b", 0.0966, 0.1778, 0.7126], ["H", "4a", 0, 0.2953, 0.2868], ["H", "4a", 0, 0.4811, 0.0885], ["H", "8b", 0.12, 0.4101, 0.4655], ["H", "8b", 0.189, 0.059, 0.2539], ["H", "8b", 0.2322, 0.2453, 0.9856]], "relaxed_in": "r²SCAN+rVV10", "starting_structure": "a measured one from the Crystallography Open Database"}, "ground_state": {"method": "r²SCAN+rVV10", "program": "dft", "energy_above_hull_meV_per_atom": 253, "magnetic_order": "none"}, "notes_on_the_results": {"notes": ["The holes are so heavy that they may hop rather than move in bands, which the calculation assumes.", "The bands are r²SCAN's, corrected by a fit to HSE06's own levels at 36 k-points. Near the edges the fit misses a point that is left out of it by about 6 meV, on average.", "The bands have a gap of 5.77 eV, against a gap of 4.92 eV in r²SCAN with spin–orbit coupling.", "Within 0.3 eV of their top, the valence bands have maxima at Γ (one valley), at the zone-boundary point k = (0.5, 0.5, 0.5) (one valley, 0.06 eV lower), at the zone-boundary point k = (0.5, 0.5, 0) (one valley, 0.06 eV lower), at the zone-boundary point k = (1, 0, 0.5) (one valley, shared by 2 bands, 0.12 eV lower) and further off at other points. Here k is in the reciprocal axes of the conventional cell. Valleys with a barrier of under 15 meV between them count as one. Where two bands cross, the interpolation can make the crossing look like a valley.", "The sums count the calculated bands' states within 1.2 eV of the band edges, with BoltzTraP2's limit on the Fermi function's argument (fd._FD_XMAX) set to 60. For the second set, our script finds the mean squared velocity at each energy in bins of 0.005 meV, on up to eight randomly shifted k-meshes.", "BoltzTraP2 interpolated the bands from 217 k-points that symmetry leaves distinct, and misses further points near the edges by about 1 meV. The crystal's lattice planes lie up to 8.6 Å apart, so each k-point near a band edge was put on a line of 12 across the zone, at right angles to those planes. As a check, the sums were repeated with lines of half as many, and with a Fourier series that is smoother from one line to the next, each time with other random shifts. That changes the given tables of Seebeck coefficients and conductivities by 5% or less, with a coefficient's size taken as at least 86 μV/K and at most 500. Any that it changes by over 5%, or doesn't give, is null, as is an axis's coefficient wherever its conductivity is. So is any mass or power factor that rests on one, or itself changes by over 10%, or whose best doping isn't settled.", "The highest power factor is sought among the dopings of 10¹⁷ to 10²¹ per cm³ that give the coefficient the carriers' own sign, and leave the Fermi level within 0.5 eV of the gap. At 300 K it is still rising at one of those limits.", "The remaining notes are on the crystal's structure and ground state.", "Its volume ends 5% smaller than in the measured structure from which it began. The calculation leaves out thermal and zero-point expansion."]}, "run_times": {"this_property": ["r²SCAN single point (40 atoms, 24 k-points): 15 s on 4 vCPUs (AMD EPYC).", "r²SCAN single point (40 atoms, 120 k-points): 17 s on 16 vCPUs (AMD EPYC).", "r²SCAN single point with band energies, 2 runs (40 atoms, 24 k-points): 11 s (bands at 15 k-points) and 15 s (bands at 49 k-points) on 16 vCPUs (AMD EPYC).", "r²SCAN+SOC single point with band energies, 3 runs (40 atoms, 24 k-points): from 27 s (bands at 6 k-points) to 1.7 min (bands at 80 k-points) on 16 vCPUs (AMD EPYC), summing to 2.9 min.", "Gaussian-process model of a hybrid's correction to the bands, 3 runs: 1 to 2 s each on 4 vCPUs (Intel Xeon), summing to 4 s.", "HSE06+SOC single point with band energies, 2 runs (40 atoms, 10 k-points, light settings): 3.4 min (bands at 12 k-points) and 5.2 min (bands at 18 k-points) on 16 vCPUs (AMD EPYC).", "r²SCAN+SOC single point with band energies, 2 runs (40 atoms, 24 k-points): 3.7 min (bands at 75 k-points) and 5.2 min (bands at 76 k-points) on 16 vCPUs (Intel Xeon).", "BoltzTraP2, band interpolation and Boltzmann transport, 3 runs (40 atoms, 12 bands): from 20 s to 23 s (both of those: 217 irreducible k-points) on 4 vCPUs (AMD EPYC), summing to 65 s.", "BoltzTraP2, band interpolation and search for valleys (40 atoms, 12 bands, 72 irreducible k-points): 5 s on 4 vCPUs (AMD EPYC).", "Together these used 5.7 vCPU-hours."]}}